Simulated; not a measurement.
{"formula": "Ga2O3", "space_group": "C2/m", "property": "point defect", "of": {"defect": "Ga vacancy", "site": ["Ga", "4i", 0.0905, 0, 0.2948]}, "method": {"name": "HSE06 supercell at one k-point, with the atoms relaxed from where r²SCAN left them after a search in PBEsol, and corrected for its size, with r²SCAN's changes of energy in a larger supercell of 160 atoms", "program": "VASP 6.6.1, with our DFT code for the band gap and the permittivities, and pydefect 0.10.1 for the correction", "known_error": "This sort of defect wasn't checked systematically, but donors' levels deeper than 0.1 eV were 0.3 eV from measured ones on average, and anion vacancies' 0.5 eV; those tests had no larger supercell and no relaxation in the hybrid."}, "notes": ["At a charge of −1 or above, the vacancy's holes can bond the anions around it in many ways. So further starting structures brought those anions together, or moved one towards the empty site. The most promising new structures, if any, were also relaxed in r²SCAN, and count where it finds them clearly lower. A still lower one isn't ruled out.", "Each charge's spin was chosen at a k-point that splits degenerate levels, and in PBEsol unless another came close there, so a higher one may be the true one. Only the nearest neighbours are listed, so longer bonds may be left out. An element's sites are numbered in the order in which the structure lists them.", "The remaining notes are on the crystal's structure and ground state.", "The gap in r²SCAN is typically 20 to 30% too narrow, by our tests."], "caution": "Some of these results are doubtful; see the notes after them.", "values": {"host_band_gap_eV": 4.21, "stable_charges": [3, 2, 1, 0, -3], "further_charges_may_be_stable": true, "transition_levels": [{"charges": "+3/+2", "above_valence_band_eV": 1.01, "below_conduction_band_eV": 3.2}, {"charges": "+2/+1", "above_valence_band_eV": 1.37, "below_conduction_band_eV": 2.83}, {"charges": "+1/0", "above_valence_band_eV": 1.7, "below_conduction_band_eV": 2.51}, {"charges": "0/-3", "above_valence_band_eV": 1.97, "below_conduction_band_eV": 2.24}]}, "structure": {"cell": {"a": 12.255, "b": 3.039, "c": 5.808, "beta": 103.81}, "sites": [["Ga", "4i", 0.0905, 0, 0.2948], ["Ga", "4i", 0.3413, 0, 0.1855], ["O", "4i", 0.1642, 0, 0.6092], ["O", "4i", 0.1733, 0, 0.0635], ["O", "4i", 0.4963, 0, 0.7562]], "relaxed_in": "r²SCAN", "starting_structure": "a measured one from the Crystallography Open Database"}, "ground_state": {"method": "r²SCAN", "program": "our DFT code", "energy_above_hull_meV_per_atom": 0, "magnetic_order": "none"}, "notes_on_the_results": {"notes": ["Charges from +3 to −3 were calculated, in a supercell of 80 atoms whose images lie 9.5 Å apart. There, at one mean-value k-point, away from Γ, VASP relaxed 125 defect structures with PBEsol, and then, with r²SCAN, the best at each charge that the defect held. A relaxation stops, often at its first step in the second functional, once it is predicted to gain under 4 meV more in the first or 8 meV in the second, and that gain is counted. One that runs out of steps may have up to 50 meV left. The size correction (after Kumagai and Oba) uses a static permittivity of 10.0 to 12.4 by axis. Each of two sites of Ga had its own search through the charges. The numbers here are for the site Ga1, on which the defect costs least in r²SCAN, to within 0.1 eV, in mid-gap.", "VASP then relaxed the perfect cell and seven of the defect's structures in HSE06, on the same lattice. The perfect cell's atoms moved by up to 0.01 Å, which gained 0.03 eV, and the defect's structures were given the same moves beforehand. The valence-band top is the perfect cell's highest level, moved by r²SCAN's step from its k-point to the true top. The gap of 4.21 eV is HSE06's by our DFT code on r²SCAN's structure, plus the 0.03 eV by which relaxing widened it at the cell's k-point.", "With r²SCAN, VASP also relaxed the states that are stable or nearly so in a larger supercell, of 160 atoms whose images lie 12.2 Å apart, and corrected them likewise. That changed their energies by −0.03 eV at +3, +0.09 eV at +2, +0.10 eV at +1, +0.03 eV at 0, +0.42 eV at −1, +0.31 eV at −2 and −0.18 eV at −3. HSE06 wasn't run in that cell, and its energies at those charges are given the same changes. A still larger cell might move a level by up to as much again, either way.", "As the Fermi level rises through the gap, the defect's charge goes from +3 to +2, then +1, then 0, then −3. (+3/+2) lies 1.01 eV above the valence-band top and 3.20 eV below the conduction-band bottom. (+2/+1) lies 1.37 eV above the valence-band top and 2.83 eV below the conduction-band bottom. (+1/0) lies 1.70 eV above the valence-band top and 2.51 eV below the conduction-band bottom. (0/−3) lies 1.97 eV above the valence-band top and 2.24 eV below the conduction-band bottom. It takes more than one electron at once (negative U), and there the charge −1 lies 0.47 eV higher and −2 lies 0.02 eV higher.", "Counting from the valence-band top, the study from r²SCAN's energies, in HSE06's gap of 4.18 eV on r²SCAN's structure, has (+3/+2) at 0.60 eV; (+2/+1) at 1.23 eV; (+1/−2) at 1.79 eV; (−2/−3) at 2.02 eV.", "At a charge of −3, one Ga atom nearby moves 1.8 Å, to lie between two empty sites, and then has 6 O at 1.93 to 2.01 Å. At a charge of 0, with one unpaired electron and 68% of the atoms' spin on one O, one O atom nearby moves 1.5 Å, and then has 1 O at 1.33 Å. At a charge of +1, with two unpaired electrons and 74% of the atoms' spin on two O, one O atom nearby moves 1.7 Å, into the empty site, and then has 1 O at 1.29 Å. At a charge of +2, with one unpaired electron and 72% of the atoms' spin on one O, one O atom nearby moves 2.0 Å, into the empty site, and then has 2 O at 1.39 to 1.45 Å. At a charge of +3, one O atom nearby moves 2.6 Å, into the empty site, and then has 2 O at 1.35 to 1.43 Å, while one other O atom moves 2.0 Å towards the site, and 4 atoms have between them formed 3 O–O bonds of 1.35 to 1.43 Å.", "The defect's own relaxation in HSE06 gained 0.09 eV at +3, 0.09 eV at +2, 0.09 eV at +1, 0.16 eV at 0, 0.33 eV at −1, 0.04 eV at −2 and 0.02 eV at −3.", "The following capture's numbers are only for information, and aren't settled, since one of its two states isn't counted as stable. At a charge of −2 the defect can capture an electron from the conduction-band bottom, which frees 2.26 eV. The atoms then move, by 2.3 amu^½ Å in mass-weighted distance, and give 1.37 eV to phonons, so the emission peaks at 0.89 eV. Of that relaxation, 0.29 eV is the correction for the cell's size, mostly for the ions' polarisation beyond it. The motion and its forces are only those within the cell. By the forces that set off that motion, the phonons' mean energy is 60 meV, and so the Huang–Rhys factor is 23. That makes the band 0.67 eV wide at half its height in the cold, and 0.74 eV at 300 K. The two states' parabolas cross 0.15 eV up, which is the classical barrier to capture without light. Any error in HSE06's gap passes into these energies. This capture is at the level (−2/−3), 1.95 eV above the valence-band top and 2.26 eV below the conduction-band bottom. That isn't among the levels above, since the state at a charge of −2 misses being stable by 0.02 eV where it comes nearest. In that state, with one unpaired electron and 91% of the atoms' spin on two O, one Ga atom nearby moves 1.8 Å, to lie between two empty sites, and then has 6 O at 1.93 to 2.01 Å.", "The levels on the other site are only for information, and are from r²SCAN's energies in the first supercell, counted from HSE06's valence-band top. On Ga2 it costs 0.46 eV more in mid-gap, and has (+3/+1) unsettled at 0.09 eV; (+1/−2) unsettled at 1.58 eV; (−2/−3) at 2.68 eV. So a lower state on another site may have been missed.", "In the study in r²SCAN, the last hole at a charge of +3 is bound hardly more deeply, if at all, than one that traps itself in the perfect crystal, which gains 0.67 eV with its self-interaction avoided. So it may belong or pass to the host, and that charge may not be stable. HSE06 often makes so wide a gap too narrow, by a few tenths of an eV or, in the widest, by over 2 eV, so levels may lie further from one edge or both than is given, and one just inside the true gap may be missed."]}, "run_times": {"this_property": ["Our DFT code, r²SCAN single point (10 atoms, 96 k-points): 14 s on 4 vCPUs (Intel Xeon).", "Our DFT code, HSE06 single point with band energies (10 atoms, 72 k-points, bands at 5 k-points): 32 s on 16 vCPUs (Intel Xeon).", "Our DFT code, r²SCAN single point with band energies (10 atoms, 200 k-points, bands at 4 k-points): 5 s on 4 vCPUs (Intel Xeon).", "Our DFT code, r²SCAN DFPT Γ-point phonons, permittivity and Born charges with their ground state (10 atoms, 96 k-points, further k-points of its own for the field's response): 20 s on 16 vCPUs (Intel Xeon).", "pydefect, finite-size charge corrections, 156 runs: 1 to 4 s each on 4 vCPUs, summing to 6.1 min.", "Its runs, timed or not, include those on the perfect crystal, and the semilocal search for the defect's structures."]}}